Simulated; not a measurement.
{"formula": "ThCo", "space_group": "Cmcm", "property": "electron–phonon coupling and superconductivity", "method": {"name": "Harmonic phonons and their coupling to the electrons by linear response in r²SCAN, without spin–orbit coupling, and then the isotropic Eliashberg equations, with an assumed μ* of 0.13, the conventional value (arXiv:cond-mat/9604124), which we take at the phonons' root mean square energy", "program": "dft", "known_error": "In our tests on 39 superconductors it gave 0.3 to 5.5 times the measured transition temperature, and typically 1.3 times, on 20 its λ was typically 1.5 times the value inferred from experiment, and a few metals that hardly superconduct, or don't, got transitions of up to 12 K."}, "notes": ["The mesh of phonons stands for a supercell 11 Å wide. The electrons' smearing of 0.4 eV, with which the phonons were calculated, can hide a weak charge-density wave. For the sums over the Fermi surface, the phonons and their coupling were interpolated onto a much denser mesh.", "With an eighth of the points on the mesh for the Fermi surface, λ comes out within 1%, and the transition within 0.1 K. The full mesh's density of states is within 3% of the converged one. The phonons' own mesh wasn't refined. At q = (0, 1, 0), q = (0, 1, 0.5), q = (0.5, 0.5, 0) and q = (0.5, 0.5, 0.5) in the reciprocal axes of the cell that is given, where a distortion would double the primitive cell, the phonons are merely interpolated, so an instability there could be missed.", "Spin fluctuations are left out, and if they are strong here they would lower the transition, or remove it. Spin–orbit coupling is left out, which may matter with Th.", "Our own script gets the gap at 0 K, which is Δ and not 2Δ, from the isotropic transition by Mitrović's fit, the coherence length from that gap, and the penetration depth from λ and the plasma energy, as means over directions for a crystal without defects."], "caution": "Some of these results are doubtful; see the notes after them.", "values": {"electron_phonon_coupling_lambda": 0.47, "lambda_by_the_element_that_moves": {"Th": 0.28, "Co": 0.19}, "three_lowest_branches_share_of_lambda_percent": 48, "most_strongly_coupled_share_of_the_zone_that_gives_half_of_lambda_percent": 42, "superconducting_temperature_K": 0.48, "superconducting_temperature_at_other_mu_star_K": {"0.10": 0.9, "0.16": 0.22}, "superconducting_temperature_anisotropic_K": 0.55, "superconducting_temperature_by_mcmillans_formula_K": 0.56, "superconducting_temperature_by_allen_and_dynes_formula_K": 0.57, "superconducting_gap_meV": 0.073, "london_penetration_depth_nm": 44, "coherence_length_nm": 1100, "sommerfeld_coefficient_with_phonon_enhancement_mJ_per_K2_per_mol_of_formula_units": 4.6, "states_of_both_spins_at_fermi_level_per_eV_per_atom": 0.67, "plasma_energy_eV": 5.4, "root_mean_square_fermi_speed_1e6_m_per_s": 0.59, "coupling_weighted_logarithmic_mean_phonon_energy_meV": 9.6, "coupling_weighted_root_mean_square_phonon_energy_meV": 12, "lambda_times_mean_square_phonon_energy_meV2": 66, "phonon_energy_below_which_half_of_lambda_lies_meV": 10, "highest_phonon_energy_meV": 22}, "structure": {"cell": {"a": 3.691, "b": 11.252, "c": 3.933}, "sites": [["Th", "4c", 0, 0.1322, 0.25], ["Co", "4c", 0, 0.4088, 0.25]], "relaxed_in": "r²SCAN", "starting_structure": "a measured one from the Crystallography Open Database"}, "ground_state": {"method": "r²SCAN", "program": "dft", "energy_above_hull_meV_per_atom": 0, "magnetic_order": "none"}, "notes_on_the_results": {"notes": ["The anisotropic transition temperature is from equations that let the gap vary over the Fermi surface, and follow the density of states away from the Fermi level. At a quarter of that temperature, the middle 90% of the states at the Fermi level have gaps of 0.055 to 0.106 meV, a spread of 64% of their mean. With a transition under 1 K, that spread is unsure, and isn't among the values.", "The remaining notes are on the crystal's structure and ground state.", "Only estimates put some other structures of this formula higher, so one may still be lower. They rest partly on a stored DFT result in the DFT code's r²SCAN, and partly on structures that a learned potential relaxed, and DFT didn't."]}, "run_times": {"this_property": ["r²SCAN single point (4 atoms, 120 k-points): 6 s on 4 vCPUs (Intel Xeon).", "r²SCAN relaxation (4 atoms, 480 k-points, 4 steps): 13 s on 4 vCPUs (Intel Xeon).", "r²SCAN relaxation (4 atoms, 2,700 k-points, 3 steps): 11 s on 16 vCPUs (AMD EPYC).", "r²SCAN DFPT electron–phonon coupling with its ground state, Boltzmann resistivity and Eliashberg equations (4 atoms, 324 k-points, 12-point q-mesh, 6,144-point fine k- and q-mesh): 78 min on 16 vCPUs (Intel Xeon).", "Together these used 21 vCPU-hours."]}}